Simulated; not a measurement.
{"material": "amorphous Al₃₈Ge₃₇Ti₂₅ oxide", "family": "optical oxide films and glasses", "design": {"base": "Ge", "second": "Ti", "second_percent": 25, "third": "Al", "third_percent": 38, "fourth": null, "fourth_percent": 0}, "nominal_atomic_percent": {"Al": 13.52, "Ge": 13.17, "O": 64.41, "Ti": 8.9}, "method": "One cell of this glass, which learned potentials quenched from the melt and DFT then relaxed. One cell's values scatter about the glass's. Springs kept the hot anions from pairing. So fast a quench leaves more disorder than a real glass has, and the composition may really crystallise or unmix. VASP then calculated the cells in r²SCAN+rVV10 at one k-point, without spin. A cell counts as relaxed if no force is over 0.15 eV/Å. A learned potential proposes how the ions follow a strain or a field, and directions in which it slides are pinned. That can leave one cell's modulus a fifth too high. The moduli are Voigt's averages, an upper bound. Neighbours are counted within 1.32 times the cation's usual distance to its three nearest anions, and their means are over the cations. The mean bond length averages each kind of bond's median. The formation energy is from the elements' crystals and molecules, whose runs had their own cutoff and k-meshes, with no correction. The electrons' responses are plain r²SCAN's. The spectrum is of independent electrons on a finer mesh, with the empty bands raised by HSE06's shift. Tauc's line is fitted where α is 30,000 to 200,000 per cm, and no gap is given where it ends well below the cells' lowest transitions. The index is at 633 nm, from ε∞ in a finite field, with that spectrum's dispersion.", "check_against_measurements": {"summary": "Against measurements on dense films and bulk glasses of oxides and oxynitrides, this method's mean error, and its root-mean-square error in a change, were: density 1% low and 5% (45 cases); Young's modulus 18% low and 21% (29 cases); index 1% high and 3% (34 cases); dielectric constant κ 3% low and 37% (76 cases); Tauc gap 13% low and 23% (31 cases, and 1 with no value). Over amorphous materials of all sorts, they were 1% high and 2% for 50 bond lengths, and 1% high and 13% for 53 coordination numbers. No formation energy or thermal conductivity was compared.", "properties": {"density": {"bar": "met", "least_change_taken_as_resolved": "12%"}, "Young's modulus": {"bar": "missed, with an error in a change of 21% (23% among films), against a bar of 11% and 64% for predicting no change", "least_change_taken_as_resolved": "26%"}, "refractive index": {"bar": "missed, with an error in a change of 4.1% among films, against a bar of 3.5% and 19% for predicting no change", "least_change_taken_as_resolved": "7%"}, "dielectric constant κ": {"bar": "missed, with an error in a change of 37% (45% among films), against a bar of 15% and 90% for predicting no change", "least_change_taken_as_resolved": "57%"}, "Tauc gap": {"bar": "missed, with an error in a change of 23%, against a bar of 9% and 39% for predicting no change", "least_change_taken_as_resolved": "26%"}, "mean bond length": {"bar": "missed, with an error in a change of 2.7% among films, against a bar of 2% and 22% for predicting no change", "least_change_taken_as_resolved": "4%"}, "mean coordination number": {"bar": "missed, with an error in a change of 13% (15% among films), against a bar of 10% and 69% for predicting no change", "least_change_taken_as_resolved": "17%"}}}, "atoms_in_the_cell": {"Al": 14, "Ge": 14, "O": 67, "Ti": 9}, "density_g_per_cm3": 3.696, "youngs_modulus_gpa": 93.239, "mean_coordination": 4.622, "mean_bond_length_angstrom": 1.824, "formation_energy_ev_per_atom": -2.608, "static_dielectric_constant": 10.032, "refractive_index": 1.845, "tauc_gap_ev": 4.116, "bulk_modulus_gpa": 75.831, "shear_modulus_gpa": 35.997, "electronic_dielectric_constant": 3.296, "hse06_gap_between_levels_at_gamma_ev": 3.82, "failures": [], "structure_from_the_learned_potential": {"cubic_cell_side_angstrom": 10.928, "positions_angstrom": {"Al": [[5.805, 0.158, 2.825], [7.794, 7.08, 8.316], [0.952, 5.56, 1.144], [7.611, 7.652, 0.688], [10.578, 1.898, 5.318], [3.948, 5.413, 2.697], [1.173, 0.373, 0.12], [8.389, 0.214, 3.904], [6.118, 3.424, 3.162], [10.59, 8.601, 0.83], [3.65, 10.882, 6.592], [2.278, 8.875, 10.076], [7.752, 2.417, 6.015], [6.25, 1.997, 0.408]], "Ge": [[9.046, 1.391, 9.786], [5.636, 7.492, 5.891], [0.864, 9.654, 5.595], [10.743, 6.519, 5.752], [1.652, 3.412, 9.689], [2.582, 2.552, 5.553], [9.635, 4.242, 7.831], [4.222, 0.364, 9.582], [4.42, 8.418, 1.817], [5.857, 5.055, 0.057], [5.24, 4.36, 5.632], [9.164, 9.747, 7.562], [6.495, 10.814, 6.196], [0.795, 10.542, 3.004]], "O": [[10.594, 10.26, 6.716], [2.254, 5.172, 2.312], [3.274, 3.406, 9.041], [2.239, 3.027, 3.901], [7.474, 5.791, 0.388], [5.128, 4.673, 1.57], [3.546, 3.905, 6.245], [6.622, 0.318, 4.419], [2.317, 9.734, 6.631], [3.871, 7.396, 6.104], [4.652, 4.234, 3.851], [0.433, 3.952, 8.51], [3.936, 0.898, 7.995], [7.747, 9.677, 6.56], [5.056, 9.885, 6.345], [4.75, 1.493, 10.734], [10.341, 9.88, 2.079], [5.924, 1.879, 2.214], [7.802, 3.814, 2.791], [8.891, 8.935, 0.334], [8.887, 1.289, 5.228], [7.315, 10.395, 2.161], [6.745, 1.393, 7.005], [4.146, 7.121, 2.895], [4.857, 5.839, 9.778], [4.501, 10.015, 2.473], [5.989, 5.899, 5.222], [1.032, 2.345, 6.328], [7.674, 0.997, 10.88], [5.553, 4.49, 7.427], [0.847, 5.452, 4.882], [3.522, 1.124, 5.328], [8.94, 2.998, 9.063], [9.207, 8.111, 8.111], [5.863, 8.035, 0.837], [6.504, 3.198, 5.007], [0.445, 7.161, 1.174], [6.656, 3.548, 10.56], [8.935, 0.282, 8.477], [1.309, 2.07, 10.597], [3.57, 8.377, 8.721], [6.443, 8.35, 4.609], [7.092, 7.693, 9.815], [0.458, 0.417, 4.561], [1.637, 0.498, 1.833], [10.489, 3.048, 3.966], [9.089, 1.208, 2.54], [10.177, 0.638, 10.895], [9.199, 6.835, 5.107], [0.803, 9.524, 10.836], [8.243, 5.292, 8.474], [5.4, 9.932, 9.691], [1.327, 9.134, 3.946], [10.799, 4.472, 2.029], [2.661, 10.66, 10.085], [3.524, 8.246, 0.271], [1.187, 7.733, 9.082], [6.25, 7.462, 7.532], [10.098, 5.65, 10.171], [2.456, 5.909, 7.913], [1.652, 5.044, 10.489], [9.017, 9.551, 4.207], [9.205, 3.394, 6.401], [0.857, 7.854, 6.208], [10.508, 5.818, 7.37], [9.224, 3.237, 0.544], [8.155, 7.46, 2.367]], "Ti": [[1.003, 4.246, 3.556], [5.258, 8.171, 9.823], [9.362, 3.124, 2.398], [2.616, 7.752, 7.29], [3.991, 4.822, 8.24], [8.633, 4.55, 10.416], [8.177, 7.992, 4.042], [8.788, 10.693, 1.159], [0.672, 6.045, 9.046]]}}, "structure_relaxed_by_dft": {"cubic_cell_side_angstrom": 10.918, "positions_angstrom": {"Al": [[5.788, 0.152, 2.871], [7.806, 7.154, 8.333], [0.945, 5.497, 1.085], [7.596, 7.623, 0.714], [10.557, 1.907, 5.308], [3.92, 5.377, 2.682], [1.142, 0.34, 0.096], [8.37, 0.19, 3.933], [6.116, 3.439, 3.115], [10.59, 8.556, 0.863], [3.648, 10.878, 6.586], [2.282, 8.853, 10.067], [7.754, 2.452, 5.998], [6.237, 1.961, 0.421]], "Ge": [[9.105, 1.542, 9.953], [5.644, 7.51, 5.895], [0.847, 9.669, 5.591], [10.72, 6.526, 5.733], [1.645, 3.374, 9.591], [2.578, 2.561, 5.542], [9.62, 4.275, 7.796], [4.209, 0.366, 9.581], [4.408, 8.395, 1.843], [5.867, 5.026, 0.047], [5.249, 4.369, 5.599], [9.188, 9.866, 7.673], [6.493, 10.857, 6.251], [0.794, 10.548, 2.99]], "O": [[10.609, 10.291, 6.748], [2.232, 5.125, 2.267], [3.292, 3.386, 9.003], [2.218, 3.021, 3.88], [7.49, 5.77, 0.376], [5.153, 4.667, 1.581], [3.545, 3.918, 6.226], [6.612, 0.325, 4.457], [2.321, 9.725, 6.624], [3.878, 7.4, 6.094], [4.638, 4.221, 3.837], [0.446, 3.986, 8.434], [3.925, 0.904, 7.991], [7.761, 9.758, 6.671], [5.066, 9.89, 6.375], [4.714, 1.495, 10.749], [10.327, 9.82, 2.114], [5.91, 1.862, 2.226], [7.807, 3.783, 2.663], [8.888, 8.878, 0.365], [8.877, 1.292, 5.242], [7.298, 10.359, 2.222], [6.727, 1.477, 7.017], [4.096, 7.087, 2.903], [4.854, 5.82, 9.772], [4.487, 9.994, 2.496], [5.985, 5.92, 5.205], [1.02, 2.364, 6.31], [7.656, 0.957, 10.907], [5.562, 4.488, 7.404], [0.788, 5.427, 4.841], [3.52, 1.129, 5.317], [8.91, 3.069, 9.0], [9.213, 8.204, 8.2], [5.853, 7.999, 0.873], [6.537, 3.235, 4.955], [0.431, 7.094, 1.16], [6.653, 3.509, 10.554], [9.075, 0.451, 8.561], [1.159, 1.992, 10.377], [3.58, 8.363, 8.713], [6.445, 8.381, 4.614], [7.069, 7.7, 9.838], [0.449, 0.429, 4.555], [1.6, 0.545, 1.806], [10.443, 3.031, 3.924], [9.076, 1.169, 2.559], [10.16, 0.558, 0.072], [9.139, 6.807, 5.155], [0.815, 9.469, 10.857], [8.249, 5.357, 8.499], [5.402, 9.934, 9.703], [1.36, 9.154, 3.94], [10.785, 4.37, 1.926], [2.65, 10.633, 10.073], [3.534, 8.231, 0.272], [1.202, 7.734, 9.049], [6.26, 7.473, 7.534], [10.128, 5.594, 10.188], [2.46, 5.911, 7.894], [1.67, 4.994, 10.436], [9.02, 9.525, 4.266], [9.193, 3.463, 6.34], [0.854, 7.856, 6.177], [10.494, 5.871, 7.379], [9.238, 3.046, 0.4], [8.153, 7.422, 2.389]], "Ti": [[0.969, 4.217, 3.51], [5.243, 8.172, 9.836], [9.361, 3.045, 2.331], [2.62, 7.771, 7.268], [4.002, 4.822, 8.22], [8.653, 4.563, 10.37], [8.163, 7.976, 4.063], [8.759, 10.626, 1.171], [0.708, 6.04, 9.007]]}}, "run_times": ["melt and quench on the learned potential PET-MAD-S 1.6 (with VASP's single points, to correct its pressure), 6 runs (96 to 104 atoms): 6,625 to 7,726 s each on 4 vCPUs (AMD EPYC).", "r²SCAN+rVV10 relaxation in VASP, 6 runs (96 to 104 atoms): 1,055 to 2,399 s each on 16 vCPUs (AMD EPYC, Intel Xeon).", "r²SCAN response to a field in VASP, 4 runs (101 to 104 atoms): 1,467 to 2,743 s each on 16 vCPUs (AMD EPYC, Intel Xeon).", "r²SCAN+rVV10 force constants in VASP, 4 runs (101 to 104 atoms): 936 to 1,376 s each on 16 vCPUs (AMD EPYC, Intel Xeon).", "r²SCAN+rVV10 elastic constants in VASP, 6 runs (96 to 104 atoms): 1,632 to 2,707 s each on 16 vCPUs (AMD EPYC, Intel Xeon).", "HSE06 levels in VASP, 4 runs (101 to 104 atoms): 251 to 418 s each on 16 vCPUs (AMD EPYC, Intel Xeon).", "r²SCAN optical spectrum in VASP, 4 runs (101 to 104 atoms): 808 to 1,142 s each on 16 vCPUs (AMD EPYC, Intel Xeon)."]}